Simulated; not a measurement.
{"formula": "MnInVF6", "space_group": "C2", "property": "a calculation that gave no result", "of": {"calculation": "the phonons' Boltzmann equation", "settings": {"functional": "r2SCAN+U", "temperature": 300, "grain": 100}}, "method": {"name": "the phonons' Boltzmann equation, for the crystal as relaxed in r²SCAN+U (U = 1.7 eV on Mn and 1 eV on V)", "program": "dft"}, "notes": ["The remaining notes are on the crystal's structure and ground state.", "In our tests on five chlorides and bromides, the gap in r²SCAN with a U was up to 1.5 eV too narrow. We have tested no fluoride, whose gap may be several eV too narrow.", "r²SCAN+U can choose the wrong magnetic order, or give one to a crystal that really has none.", "With a U, an order of the d orbitals can distort a crystal far more than it really does."], "caution": "Some of these results are doubtful; see the notes after them.", "structure": {"cell": {"a": 5.537, "b": 9.489, "c": 5.779, "beta": 90.11}, "sites": [["Mn", "2a", 0, 0, 0], ["In", "2b", 0, 0.6805, 0.5], ["V", "2a", 0, 0.3372, 0], ["F", "4c", 0.1251, 0.1809, 0.1823], ["F", "4c", 0.1704, 0.4703, 0.1881], ["F", "4c", 0.201, 0.8519, 0.1922]], "relaxed_in": "r²SCAN+U (U = 1.7 eV on Mn and 1 eV on V)", "starting_structure": "a calculated one from the Alexandria database"}, "ground_state": {"method": "r²SCAN+U", "program": "dft", "energy_above_hull_meV_per_atom": 53, "magnetic_order": "ferromagnetic", "kind_of_order_is_decided_in_this_method": false}, "notes_on_the_results": {"notes": ["Those differ slightly, which adds to the error of any difference between the runs, and can by itself fail a check.", "The conductivity isn't settled, since the fitted force constants miss the harmonic forces by 5.2%, where the limit is 5%. That is a failure of the fit, which in a magnet or a metal can come of the electrons changing their state as the atoms move.", "The remaining notes are on the crystal's structure and ground state.", "The crystal's relaxation began in space group P312 with 9 atoms in the primitive cell, and didn't keep that symmetry.", "The magnetic order is undecided, since the lowest states are too close to rank with confidence.", "The gap depends on the order: in r²SCAN+U and on the same k-points, another state, with opposed spins and no net moment, has a gap that is 0.13 eV wider."]}, "run_times": {"this_calculation": ["Drawing of randomly displaced supercells: 2 s on 4 vCPUs (AMD EPYC).", "r²SCAN+U single point, 155 runs (spin-polarised): from 19 s (27 atoms, 12 k-points) to 4.1 min (45 atoms, 20 k-points) on 16 vCPUs (AMD EPYC), summing to 2.1 h.", "r²SCAN+U single point, 4 runs (27 atoms, spin-polarised): from 57 s (2×2×2 k-mesh) to 88 s (9 k-points) on 4 vCPUs (AMD EPYC), summing to 4.7 min.", "r²SCAN+U single point, 3 runs (spin-polarised): from 6.1 min (36 atoms, 2×2×2 k-mesh) to 26 min (45 atoms, 12 k-points) on 16 vCPUs (AMD EPYC), summing to 40 min.", "PBEsol+U single point, 4 runs (9 atoms, spin-polarised): from 6 s (32 k-points, light settings) to 16 s (60 k-points) on 4 vCPUs (AMD EPYC), summing to 36 s.", "PBEsol+U search for the lowest filling of the orbitals, 2 runs (9 atoms, 3×3×3 k-mesh, spin-polarised, light settings): 8 to 21 s each on 4 vCPUs (AMD EPYC).", "PBEsol+U relaxation (9 atoms, 60 k-points, spin-polarised, 10 steps): 31 s on 4 vCPUs (AMD EPYC).", "PBEsol+U relaxation (9 atoms, 256 k-points, spin-polarised, 2 steps): 14 s on 16 vCPUs (AMD EPYC).", "PBEsol+U single point with band energies (9 atoms, 256 k-points, bands at 135 k-points, spin-polarised): 15 s on 16 vCPUs (AMD EPYC).", "PBEsol+U single point with band energies, 2 runs (9 atoms, 256 k-points, spin-polarised): 27 s (bands at 31 k-points) and 32 s (bands at 35 k-points) on 4 vCPUs (AMD EPYC).", "PBEsol+U DFPT permittivity and Born charges with their ground state (9 atoms, 90 k-points, 6×6×6 k-mesh for the field's response in a reduced basis, 1,280-point k-mesh for the sum of the electric susceptibility, spin-polarised): 4.2 min on 16 vCPUs (AMD EPYC).", "phono3py, harmonic phonons, after a fit of force constants to given forces (9 atoms, 990 q-points): 60 s on 16 vCPUs (AMD EPYC).", "Together these used 47 vCPU-hours."]}}